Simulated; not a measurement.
{"formula": "CrB2", "space_group": "P6/mmm", "property": "relaxed structure and ground state", "method": {"name": "revPBE", "program": "dft", "in_general": "The crystal is relaxed with density functional theory in a plane-wave PAW code, using revPBE, a GGA functional, with spin. DFT starts from a learned potential's guess (PET-MAD or PET-OMat) where that lies near the starting structure, and from the starting structure too where the guess goes far. A few collinear magnetic orders are tried wherever a moment survives, and the relaxation keeps the starting symmetry unless such an order lowers it. All this is at 0 K, for perfectly ordered crystals, without zero-point energy, spin–orbit coupling, a Hubbard U or long-range dispersion forces."}, "caution": "Some of these results are doubtful; see the notes after them.", "structure": {"cell": {"a": 2.971, "c": 3.073}, "sites": [["Cr", "1a", 0, 0, 0], ["B", "2d", "1/3", "2/3", 0.5]], "relaxed_in": "revPBE", "starting_structure": "a measured one from the Crystallography Open Database", "before_relaxation": {"space_group": "P6/mmm", "cell": {"a": 2.97, "c": 3.07}, "sites": [["Cr", "1a", 0, 0, 0], ["B", "2d", "1/3", "2/3", 0.5]]}}, "values": {"volume_Å3_per_atom": 7.83, "density_g_per_cm3": 5.2, "formation_energy_eV_per_atom": -0.347, "band_gap_eV": 0.0, "magnetic_order": "antiferromagnetic", "net_spin_moment_μB_per_formula_unit": 0.0, "largest_atomic_spin_moment_μB": 1.33}, "measured": ["Measured at an unlisted temperature: a = 2.970 Å and c = 3.070 Å (Post et al., Acta Metallurgica, 1954; COD 1510641). The relaxed volume is 0.2% larger."], "notes_on_the_results": {"notes": ["Relaxed CrB₂: space group P6/mmm, 3 atoms in the primitive cell, 7.83 Å³ per atom, 5.20 g/cm³", "Neighbours: Cr has 12 B at 2.30 Å and 8 Cr (6 at 2.97 and 2 at 3.07 Å). B has 3 B at 1.72 Å and 6 Cr at 2.30 Å.", "Formation energy: −0.347 eV per atom, from antiferromagnetic bcc Cr (space group Im-3m) and α-rhombohedral B (space group R-3m).", "Magnetism: antiferromagnetic, with no net moment. Spins are opposed in 2/3 of the Cr–Cr pairs at 2.97 Å and in none at 3.07 Å. The spins form alternating (100) layers, 2.6 Å apart. The moments within atomic spheres, whose radii are about 0.4 of each atom's shortest bond and so grow with it, are Cr ±1.33 μB.", "This is the lowest state found from 13 collinear starts. On the structure relaxed from parallel spins, rougher runs with fewer k-points give the states these energies in meV per Cr, by the share of Cr–Cr pairs that are opposed: 2/3 at 2.98 Å, none at 3.05 Å and 1/3 at 5.16 Å, −46; this order (2/3 at 2.98 Å, none at 3.05 Å and 2/3 at 5.16 Å), −45; 1/3 at 2.98 Å, all at 3.05 Å and 2/3 at 5.16 Å, −6.8; 2/3 at 2.98 Å, all at 3.05 Å and 2/3 at 5.16 Å, −2.8; parallel, 0. With each relaxed and with the full k-points, this state lies 49 meV per Cr below parallel spins. The order that is lowest in the list ends 0.6 meV per Cr above this one. The list leaves out further states, from +8.5 up.", "By our own fit to the orders' energies, the couplings compete. So a non-collinear order, which this search leaves out, is likely to be lower.", "This order strains the crystal by up to 0.5%, which is averaged out in the structure above.", "Band gap (revPBE): none, so it is a metal. The density of states at the Fermi level, averaged over about 0.1 eV, is 0.50 per eV per atom."]}, "run_times": {"this_calculation": ["revPBE single point, 18 runs: from 1 s (3 atoms, 12×12×12 k-mesh, light settings) to 27 s (6 atoms, 864 k-points, spin-polarised, light settings) on 4 vCPUs (Intel Xeon), summing to 1.8 min.", "revPBE single point, 2 runs (spin-polarised): 23 s (6 atoms, 6,336 k-points) and 73 s (12 atoms, 3,168 k-points) on 16 vCPUs (AMD EPYC).", "revPBE relaxation, 3 runs (spin-polarised): from 18 s (3 atoms, 1,911 k-points, 8 steps) to 67 s (6 atoms, 882 k-points, 5 steps) on 4 vCPUs (Intel Xeon), summing to 2.5 min.", "revPBE relaxation, 3 runs (spin-polarised): from 10 s (3 atoms, 22×22×22 k-mesh, 4 steps) to 51 s (12 atoms, 420 k-points, 7 steps) on 16 vCPUs, summing to 78 s.", "revPBE single point with band energies (6 atoms, 6,336 k-points, bands at 670 k-points, spin-polarised): 24 s on 16 vCPUs (AMD EPYC).", "Together these used 70 vCPU-minutes."]}}